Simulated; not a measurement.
{"formula": "KLi2YI6", "space_group": "R3", "property": "Bader charges", "method": {"name": "r²SCAN+rVV10, with Bader's analysis of the density", "program": "our DFT code", "known_error": "In our tests on over 100 crystals, our DFT code's and VASP's mean charges of an element differed by 0.01 e in the median, and by about 0.3 e at most, in perchlorates, where our DFT code's match a calculation with all the electrons."}, "notes": ["A Bader charge is not an oxidation state: in a salt it's usually smaller, and in an alloy it also counts how the atoms share the space.", "Our own script averages the atoms' charges, and gives any maximum of the density on a bond between two like atoms of a non-metal or metalloid to those atoms.", "The values leave out spin–orbit coupling.", "The remaining notes are on the crystal's structure and ground state.", "The gap of a halide in r²SCAN+rVV10 is typically 25 to 35% too narrow, by our tests.", "With spin–orbit coupling a gap in r²SCAN+rVV10 is usually too narrow, so it needn't be nearer the real one than the gap without."], "values": {"mean_charges_e": {"K": 0.82, "Li": 0.91, "Y": 1.99, "I": -0.77}, "mean_basin_volumes_Å3": {"K": 21.9, "Li": 4.4, "Y": 16.1, "I": 52.9}}, "structure": {"cell": {"a": 7.743, "c": 21.259}, "sites": [["K", "3a", 0, 0, 0], ["Li", "3a", 0, 0, 0.193], ["Li", "3a", 0, 0, 0.7002], ["Y", "3a", 0, 0, 0.5145], ["I", "9b", 0.0041, 0.3283, 0.7768], ["I", "9b", 0.0655, 0.7278, 0.2715]], "relaxed_in": "r²SCAN+rVV10", "starting_structure": "a calculated one from the Alexandria database"}, "ground_state": {"method": "r²SCAN+rVV10", "program": "our DFT code", "energy_above_hull_meV_per_atom": 34, "magnetic_order": "none"}, "run_times": {"this_property": ["Our DFT code, r²SCAN+rVV10 single point with Bader charges (10 atoms, 100 k-points): 1.7 min on 4 vCPUs (Intel Xeon)."]}}